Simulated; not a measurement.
{"formula": "MnO(PO4)", "space_group": "C2/c", "property": "surface energy and band edges", "of": {"face": "(1 0 0)", "termination": "half a plane of O, with half a plane of O at 0.40 Å, half a plane of OP at 1.06 Å, half a plane of O at 1.70 Å, half a plane of O at 2.12 Å and Mn at 2.60 Å beneath it as cut"}, "method": {"name": "r²SCAN+U (U = 1.7 eV on Mn) on a slab, with HSE06 for the band edges that are marked so", "program": "dft"}, "notes": ["The cut isn't flat, but goes round some atoms.", "The cut breaks 12.1 Mn–O (1.86 to 1.89 Å) bonds per nm², for the two new faces together.", "With a U, the d or f electrons at a face may have several states, and no other was sought.", "The slab is bare and stoichiometric. A learned potential (PET-OMat) chose its cut and starting positions, from which r²SCAN+U relaxed it, with its middle held.", "The remaining notes are on the crystal's structure and ground state.", "A non-collinear magnetic order, of which none was calculated, may be lower.", "In our tests on oxides, the gap in r²SCAN with a U missed measured ones by 0.5 eV on average, and was about as often too wide as too narrow.", "r²SCAN+U can choose the wrong magnetic order, or give one to a crystal that really has none."], "caution": "Some of these results are doubtful; see the notes after them.", "structure": {"cell": {"a": 7.088, "b": 7.048, "c": 7.063, "beta": 119.26}, "sites": [["Mn", "4c", 0.25, 0.25, 0], ["P", "4e", 0, 0.1249, 0.25], ["O", "4e", 0, 0.6621, 0.25], ["O", "8f", 0.1052, 0.2627, 0.1598], ["O", "8f", 0.1717, 0.0041, 0.4333]], "relaxed_in": "r²SCAN+U (U = 1.7 eV on Mn)", "starting_structure": "a calculated one from the Open Quantum Materials Database", "slab": {"atoms": 168, "thickness_A": 18.6, "surface_cell": {"a": 9.99, "b": 9.97, "gamma": 90.1}}}, "values": {"surface_energy_J_per_m2": null, "ionisation_energy_eV": null, "electron_affinity_eV": null}, "ground_state": {"method": "r²SCAN+U", "program": "dft", "energy_above_hull_meV_per_atom": 165, "magnetic_order": "antiferromagnetic"}, "notes_on_the_results": {"notes": ["The slab, or the cell that it's set against, may not have kept the crystal's state of spins and orbitals. So its figures are unreliable, and none is given as a value.", "The remaining notes are on the crystal's structure and ground state.", "In its magnetic order, a distortion shifts atoms by up to 0.01 Å, which is averaged out in the structure that is given."], "on_the_method": {"known_error": "None applies, since it gives no value."}}, "run_times": {"this_property": ["The learned potential PET-OMat, first guess at the structure, which DFT may not use (28 atoms): 8 s on 4 vCPUs (Intel Xeon).", "The learned potential PET-OMat, screening and relaxations of candidate slabs, 4 runs: from 3.5 min (at most 96 atoms, 1 face) to 14 min (at most 200 atoms, 7 faces) on 16 vCPUs (AMD EPYC), summing to 29 min.", "r²SCAN+U relaxation in a fixed cell, 6 runs (spin-polarised, cell with vacuum): from 3.6 min (112 atoms, 9 k-points, 9 steps) to 16 min (140 atoms, 12 k-points, 12 steps) on 16 vCPUs, summing to 47 min.", "r²SCAN+U relaxation in a fixed cell (140 atoms, 24 k-points, spin-polarised, cell with vacuum, 24 steps): 54 min on 32 vCPUs (Intel Xeon).", "r²SCAN+U single point, 12 runs (spin-polarised): from 22 s (28 atoms, 108 k-points) to 6.8 min (84 atoms, 18 k-points, cell with vacuum) on 16 vCPUs, summing to 26 min.", "r²SCAN+U single point (140 atoms, 48 k-points, spin-polarised, cell with vacuum): 9.6 min on 32 vCPUs (AMD EPYC).", "r²SCAN+U single point with band energies, 4 runs (spin-polarised): from 8 s (28 atoms, 30 k-points, bands at 1 k-point) to 13 min (168 atoms, 9 k-points, bands at 14 k-points, cell with vacuum) on 16 vCPUs, summing to 18 min.", "HSE06 single point with band energies (28 atoms, 30 k-points, bands at 4 k-points, spin-polarised): 57 s on 16 vCPUs (AMD EPYC).", "HSE06 single point, 3 runs (spin-polarised, cell with vacuum): from 4.0 min (56 atoms, 8 k-points) to 13 min (84 atoms, 9 k-points) on 16 vCPUs, summing to 29 min.", "Together these used 74 vCPU-hours.", "These runs were for 3 cuts of its faces together."]}}